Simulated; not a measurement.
{"property": "how strain changes a point defect's energies", "host": "rock-salt TiC", "formula": "TiC", "defect": "Cd on a site of Ti", "symbol": "Cd_Ti", "method": "Plane-wave PAW DFT, in a supercell of 128 sites with 6×6×6 k-points, Methfessel–Paxton smearing of 0.2 eV and the defect's own symmetry, at 0 K and without vibrations, dispersion or spin–orbit coupling. It started on that site and was rattled and relaxed, and no other site was searched. PBEsol relaxed the atoms to 0.005 eV/Å without strain, and to 0.01 at each strain of the series. r²SCAN and RPBE each moved the atoms again, without strain. Each method has its own lattice and elastic constants, and its cutoff's middle is 390 eV in PBEsol, 450 eV in r²SCAN and 390 eV in RPBE. Each relaxed cell was searched for lower electronic states of that symmetry. A strained one starts from the unstrained structure and magnetic order, so another form may come lower under strain. Dipoles come from the stress less the perfect supercell's, averaged over the defect's own symmetry.", "known_error": "On about 4×4×4 k-points the main method (PBEsol, or RPBE in Fe, Co and Ni) missed 63 measured volumes of solutes and vacancies in elemental metals by just over 25% of their mean size on average, with every clear sign right, which narrowly fails a mark that was set beforehand. It was worst in iron and for both vacancies that were checked, whose contractions came out about twice the measured ones. No compound was checked. The series' departures from straight lines depend on the k-mesh, and are unsure.", "definitions": "Strain and stress are positive in tension. The conventional cell's a lies along x and its b in the plane of x and y, and tensors are listed as xx, yy, zz, yz, xz and xy. The elastic dipole is minus the formation energy's slope in the strain, with the atoms' chemical potentials fixed. The relaxation volume is that energy's slope in the pressure, where 1 Å³ is 6.24 meV/GPa. It's the crystal's change of volume at a fixed number of sites. An atom's listed neighbours are only its nearest, and may leave out bonds that are over about a tenth longer. Under biaxial strain the crystal is a film on the named plane with a free face, and under uniaxial stress a bar along the named direction with free sides, both by linear elasticity.", "notes": [], "host_crystal": {"space_group": "Fm-3m", "a_b_c_Å": {"PBEsol": [4.293, 4.293, 4.293], "r²SCAN": [4.327, 4.327, 4.327], "RPBE": [4.359, 4.359, 4.359]}, "volume_per_atom_Å3": {"PBEsol": 9.89, "r²SCAN": 10.13, "RPBE": 10.36}, "bulk_modulus_GPa": {"PBEsol": 268, "r²SCAN": 263, "RPBE": 238}, "elastic_constants_in_PBEsol_GPa": {"C11": 556, "C12": 124, "C44": 173}}, "structure_in_PBEsol": {"point_group_within_0.04_Å": "m-3m", "in_words": "One Cd has 6 C at 2.27 Å, and lies on a site of Ti, which in the perfect crystal has 6 neighbours at a mean 2.15 Å.", "nearest_atoms_Å": ["Cd 0.00 0.00 0.00", "C 2.27 0.00 0.00", "C 0.00 0.00 -2.27", "C 0.00 0.00 2.27", "C 0.00 -2.27 0.00", "C 0.00 2.27 0.00", "C -2.27 0.00 0.00"]}, "Bader_charges_and_volumes_in_PBEsol": "Cd +0.79 e and 12.4 Å³; the perfect host's C -1.66 e and 11.8 Å³; the perfect host's Ti +1.66 e and 8.0 Å³", "elastic_dipole_eV": {"PBEsol": [11.0, 11.0, 11.0, 0.0, 0.0, 0.0], "r²SCAN": [11.5, 11.5, 11.5, 0.0, 0.0, 0.0], "RPBE": [11.3, 11.3, 11.3, 0.0, 0.0, 0.0]}, "relaxation_volume_Å3": {"PBEsol": 6.6, "r²SCAN": 7.0, "RPBE": 7.6}, "slopes_of_the_formation_energy": {"meV_per_%_of_biaxial_strain": {"(0 0 1)": {"PBEsol": -171, "r²SCAN": -174, "RPBE": -170}}, "meV_per_%_of_strain_under_uniaxial_stress": {"[1 0 0]": {"PBEsol": -70, "r²SCAN": -70, "RPBE": -68}}}, "agreement_of_the_methods": "Each of the defect's volumes and slopes has 3 methods. Of the 3 that aren't close to zero, they agree on every sign, and their range is a median 2% of the largest size.", "series_in_PBEsol": {"hydrostatic_pressure": {"volume_change_%": [-1.5, 0.0, 1.5], "pressure_GPa": [4.15, 0.0, -3.89], "defect": {"change_in_formation_energy_meV": [166, 0, -164], "mean_distance_from_Cd_to_its_6_nearest_C_Å": [2.256, 2.269, 2.283]}}, "biaxial_strain_on_(0 0 1)": {"strain_%": [-2.0, -1.0, 0.0, 1.0, 2.0], "stress_GPa": [-14.02, -6.61, 0.0, 5.9, 11.16], "volume_change_per_unit_strain": 1.55, "defect": {"change_in_formation_energy_meV": [284, 157, 0, -182, -382], "mean_distance_from_Cd_to_its_6_nearest_C_Å": [2.24, 2.255, 2.269, 2.283, 2.295]}}, "uniaxial_stress_along_[1 0 0]": {"strain_%": [-1.0, 0.0, 1.0], "stress_GPa": [-5.38, 0.0, 4.84], "volume_change_per_unit_strain": 0.64, "defect": {"change_in_formation_energy_meV": [61, 0, -79], "mean_distance_from_Cd_to_its_6_nearest_C_Å": [2.263, 2.269, 2.275]}}}, "run_times": ["PBEsol relaxation, in the DFT code (128 atoms): 38 s on 32 vCPUs (AMD EPYC).", "PBEsol relaxation and search for lower states of the perfect supercell, in the DFT code (128 atoms): 54 s on 32 vCPUs (AMD EPYC).", "PBEsol relaxation and search for lower states, in the DFT code (128 atoms): 181 s on 32 vCPUs (AMD EPYC).", "PBEsol relaxations and searches for lower states under strain of the perfect supercell, in the DFT code, 3 runs (128 atoms): 163 to 793 s each on 32 vCPUs (AMD EPYC).", "PBEsol relaxations and searches for lower states under strain, in the DFT code, 3 runs (128 atoms): 422 to 1,257 s each on 32 vCPUs (AMD EPYC).", "r²SCAN relaxation and search for lower states of the perfect supercell, in the DFT code (128 atoms): 128 s on 32 vCPUs (AMD EPYC).", "r²SCAN relaxation and search for lower states, in the DFT code (128 atoms): 248 s on 32 vCPUs (AMD EPYC).", "RPBE relaxation and search for lower states of the perfect supercell, in the DFT code (128 atoms): 79 s on 32 vCPUs (AMD EPYC).", "RPBE relaxation and search for lower states, in the DFT code (128 atoms): 221 s on 32 vCPUs (Intel Xeon)."]}